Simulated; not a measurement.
{"formula": "MoNi6Zn", "space_group": "P4/mmm", "property": "optical response and colour of a metal", "method": {"name": "r²SCAN", "program": "dft", "known_error": "In our tests on 21 metals, its reflectance near 633 nm missed the measured one by 4 percentage points in the median, but by 19 to 28 in copper, TiN and AuAl₂, and in an earlier test by 38 in VN."}, "notes": ["The spectrum is that of independent particles, without local fields or spin–orbit coupling. The free electrons' damping isn't calculated, but taken as 0.1 eV. The transitions between bands are smeared by 0.1 eV, and their lifetimes, which would smooth peaks and dips, are left out.", "A reflectance is a flat surface's at normal incidence, and the colour is that of its mirror reflection in daylight. They and ε are means over polarisations. The film is free-standing and has that mean ε, and the sunlight is AM1.5G. The sphere is far smaller than the wavelength, and a value for a range is a mean over photon energy.", "The lowest plasmon is taken as the first energy at which ε₁ rises through zero with an ε₂ under 2, or under 5 if that zero is sharp. The strongest peak of energy loss can lie far higher. Over 8 eV ε₁ often grazes zero, so the plasmon can be many eV wide, and another zero could have counted. Its energy hasn't been tested against measurement."], "structure": {"cell": {"a": 3.568, "c": 7.065}, "sites": [["Mo", "1a", 0, 0, 0], ["Ni", "1c", 0.5, 0.5, 0], ["Ni", "1d", 0.5, 0.5, 0.5], ["Ni", "4i", 0, 0.5, 0.2486], ["Zn", "1b", 0, 0, 0.5]], "relaxed_in": "r²SCAN", "starting_structure": "a calculated one from the Open Quantum Materials Database"}, "values": {"unscreened_plasma_energy_of_free_electrons_eV": 2.17, "least_unscreened_plasma_energy_over_polarisations_eV": 2.04, "polarisation_of_plasmon_and_onset": "none, as they are those of the mean ε", "lowest_plasmon_eV": 11.32, "interband_onset_eV": null, "reflectance_percent": {"450 nm": 67, "550 nm": 68, "633 nm": 68, "650 nm": 69}, "permittivity_at_633_nm": {"ε1": -10, "ε2": 39}, "interband_ε2": {"0.5 eV": 54, "0.75 eV": 91, "1 eV": 67, "1.25 eV": 55, "1.5 eV": 66, "2 eV": 38, "3 eV": 16, "5 eV": 7.2}, "plasmonic_quality_−ε1/ε2_at_633_nm": 0.26, "colour_CIELAB": {"L*": 86, "a*": 0, "b*": 1, "C*": 1}, "sunlight_absorbed_by_an_opaque_piece_percent": 32, "daylight_through_a_10_nm_film_percent": 11, "width_of_hyperbolic_range_eV": 0.0, "absorption_of_a_small_sphere_in_water_um2_per_um3": {"400 to 700 nm": 9.6, "700 to 1350 nm": 2.2}, "mean_interband_ε2_from_800_to_2500_nm": 70}, "ground_state": {"method": "r²SCAN", "program": "dft", "energy_above_hull_meV_per_atom": 0, "magnetic_order": "none"}, "notes_on_the_results": {"notes": ["The free electrons' plasma energy is 2.17 eV (2.2 across c and 2.0 along c). The mean ε₁ first rises through zero at 0.20 eV, but with an ε₂ of 70 that is too damped to count as a plasmon. The lowest zero that is sharp, or has little loss, is the plasmon at 11.32 eV.", "Up to 8 eV, the mean ε₂ of the transitions between bands has a local peak of 93 at 0.7 eV. It is already over 1 at 0.3 eV, the lowest energy that is looked at, so no onset is given. A clear window, in which it stays under 1 just above the plasmon, is looked for only where the plasmon lies under 5 eV.", "At 633 nm, depending on the polarisation, it reflects 70% across c and 65% along c, a contrast of 4 points by the unrounded values.", "The absorption of a small sphere of it in water has no strong, clear peak between 0.5 and 5 eV, but rises to 74 μm² per μm³ by 5 eV. The sphere's plasmon needs ε₁ near −3.5 and a small ε₂."]}, "run_times": {"this_property": ["r²SCAN single point with independent-particle optics (8 atoms, 648 k-points, 65 empty bands, k·p interpolation between the k-points): 38 min on 4 vCPUs (AMD EPYC)."]}}